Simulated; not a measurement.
{"formula": "GdAgSe2", "space_group": "I4_1md", "property": "altermagnetism and spin splitting", "method": {"name": "r²SCAN+rVV10", "program": "dft", "known_error": "Its classing of a given order agreed with a second analysis for all 137 antiferromagnets in our tests, so it is as sure as the calculated order and structure."}, "notes": ["These values belong to the calculated collinear order, which may well not be the real one, and another order would have others.", "In the calculated order, spins are opposed in half of the Gd–Gd pairs at 4.16 Å and in all at 5.70 Å. The real crystal's pattern can be another.", "The remaining notes are on the crystal's structure and ground state.", "r²SCAN+rVV10 can choose the wrong magnetic order, or give one to a crystal that really has none."], "caution": "The crystal's structure or ground state is in some doubt; see the notes after the results.", "structure": {"cell": {"a": 5.7, "c": 12.107}, "sites": [["Ag", "4a", 0, 0, 0], ["Gd", "4a", 0, 0, 0.4749], ["Se", "4a", 0, 0, 0.2359], ["Se", "4a", 0, 0, 0.712]], "relaxed_in": "r²SCAN+rVV10", "starting_structure": "a calculated one from the Materials Project"}, "values": {"is_altermagnet": false, "largest_spin_moment_within_a_sphere_μB": 6.97, "best_other_order_less_best_altermagnet_meV_per_magnetic_atom": -2.8}, "ground_state": {"method": "r²SCAN+rVV10", "program": "dft", "energy_above_hull_meV_per_atom": 38, "magnetic_order": "antiferromagnetic"}, "notes_on_the_results": {"notes": ["It isn't an altermagnet, since a translation takes one spin's atoms to the other's, which makes the two spins' bands the same at every k-point. Of the orders that were searched, the best altermagnet lies 2.8 meV per Gd higher. That compares the best order of each sort on the structure and k-points of the search's rougher runs, and so leaves out what each gains by relaxing.", "The remaining notes are on the crystal's structure and ground state.", "The crystal lies 38 meV per atom above another structure of this formula, one from Alexandria in space group P-42_1m.", "At its size, the gap in r²SCAN+rVV10 is typically 20 to 40% too narrow, by our tests, and can be under half the real one."]}}